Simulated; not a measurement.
{"material": "amorphous SiO₂/largely crystalline HfO₂ with an oxide layer of 50% Lu and 50% Pa", "family": "dipole layers between amorphous silica and largely crystalline hafnia", "design": {"dopant": "Lu", "codopant": "Pa", "share": 50}, "added_cations_1e14_per_cm2": {"Lu": 3.63, "Pa": 3.63}, "method": "Learned potentials made this structure. NEP89 quenched the two films, and PET-MAD relaxed them, and then, with every mass set to 25 u, melted the middle of the stack at 5000 K, held it at 3200 K for 4.5 ps, cooled it to 1400 K in 9 ps and then to 100 K, and relaxed it. r²SCAN at 500 eV (PAW, Γ point, dipole correction) then relaxed it for up to 12 steps, towards 0.12 eV/Å. Atoms tagged 0 stayed where the potentials put them, and those tagged 2 moved as one body. The undoped stacks' and crystalline oxides' values were calculated beforehand in the DFT code, with the same PAW files. A threshold shift is the vacuum step of a blank, which is the same stack with a layer of HfO₂, less this stack's.", "check_against_measurements": "This method missed its check: for six elements, differences between mean shifts were 0.32 V off, where 0.25 was allowed and predicting no change gives 0.44. That supports a large change's direction, and not its size. The other quantities are unchecked. No measured shift was compared for Lu. No measured shift was compared for Pa.", "limits": "There is no silicon channel, gate metal or fixed charge, and the layer was put at the interface by hand. The potentials have no explicit long-range electrostatics. PET-MAD's energies favour large dipoles more than r²SCAN's do, so it probably exaggerates differences between layers. The slab's free faces can set its gap. The melt's height is fixed by an assumed volume for each oxide, which the added thickness mostly repeats.", "note": "This is one small glass. Its step scatters from glass to glass by 0.6 to 1.2 V, depending on the layer, so only the mean of many is a prediction. A state's shares are as the DFT code divides it among the atoms, and another division would give other shares.", "zero_of_the_shifts": "The blank only adds HfO₂ to HfO₂, which should shift nothing, yet its vacuum step lies 0.26 ± 0.05 V from that of the stack with no layer, for an unknown cause. So the zero of these shifts is unsure by about that much, and those from the blank were mostly more negative than the measured ones.", "threshold_shift_of_all_cells_V": {"mean": 0.011, "standard_error": 0.061, "cells": 128, "mean_from_the_stack_with_no_layer": 0.276}, "r2SCAN": {"vacuum_step_hafnia_less_silica_eV": -1.666, "slab_gap_eV": 3.113, "highest_filled_state_shares": {"Si": 0.01, "O": 0.81, "Hf": 0.01, "Lu": 0.03, "Pa": 0.15}, "lowest_empty_state_shares": {"Si": 0.0, "O": 0.12, "Hf": 0.01, "Lu": 0.0, "Pa": 0.86}, "threshold_shift_V": -0.167, "largest_force_left_eV_per_angstrom": 0.089, "dopants": {"Lu": {"effective_coordination_number": 5.18, "oxygen_bond_angstrom": 2.213, "share_of_its_oxygens_on_Si": 0.44, "share_of_its_oxygens_on_Hf": 0.33}, "Pa": {"effective_coordination_number": 6.36, "oxygen_bond_angstrom": 2.213, "share_of_its_oxygens_on_Si": 0.15, "share_of_its_oxygens_on_Hf": 0.6}}, "Si_O_Si_bridges": 43, "oxygens_on_one_Si": 10, "O_O_bonds": 0}, "structure_from_the_learned_potentials": {"cell_angstrom": [10.5, 10.5, 29.0], "elements": "Si O O O O Si O Si O O O O O O O O Si O O O O Si Si O Si Si Si Si O O O O O O O O O Si O O O Si Si O O O Si O Si Si Si Si O O Si O O O O O O O Si Si O O Si Si O Si O O Hf O O O Hf O O Hf O Hf Hf Hf O O O Hf Hf Hf O O O O O O O O O O O Hf O Hf Hf O O O Hf Hf O Hf O Hf O O O O O Hf Hf O O O O O Hf O O O O Hf Hf O Hf O O O O O O O Hf Hf Lu O Pa O O Pa O O Lu O O Pa Lu O O O Lu O O O O Pa O O", "tags": "111110011001101000000000011101110111111111001001100110110110101100000001212111111121211212121212122122221121111111212222212221112212211122221222111111111111111111111111", "positions_angstrom": [[2.582, 9.715, 10.774], [5.954, 3.71, 11.005], [5.192, 9.911, 13.366], [2.442, 8.119, 10.714], [3.947, 10.37, 10.183], [8.188, 0.898, 6.652], [1.486, 5.811, 5.003], [4.065, 0.479, 13.01], [10.477, 7.177, 10.87], [5.612, 6.841, 7.0], [10.018, 4.666, 8.262], [8.314, 3.388, 9.822], [7.937, 5.364, 14.072], [2.063, 1.444, 7.623], [8.773, 9.076, 10.286], [3.98, 1.221, 5.674], [5.26, 0.381, 6.245], [0.76, 6.857, 7.318], [5.217, 0.581, 7.846], [10.128, 4.132, 5.756], [8.543, 2.496, 6.979], [6.962, 6.324, 7.798], [1.515, 7.2, 5.912], [6.756, 0.891, 5.84], [4.861, 9.972, 8.954], [1.554, 6.732, 10.883], [9.568, 2.489, 10.377], [8.388, 1.524, 12.876], [9.312, 0.175, 5.678], [0.167, 4.672, 14.014], [7.955, 5.44, 11.384], [1.984, 6.0, 12.222], [3.102, 7.544, 6.126], [0.077, 9.31, 12.401], [4.572, 1.786, 12.215], [2.709, 10.299, 12.3], [6.278, 9.457, 9.586], [0.253, 3.391, 13.035], [1.432, 10.4, 9.883], [10.387, 1.761, 9.16], [6.617, 5.436, 9.128], [5.616, 3.017, 12.456], [1.259, 4.335, 5.716], [4.125, 8.691, 8.261], [1.652, 5.779, 9.554], [7.865, 5.227, 6.933], [2.407, 1.551, 5.993], [8.546, 7.723, 12.609], [7.716, 6.271, 12.738], [0.943, 5.465, 8.139], [9.067, 4.085, 7.011], [7.763, 9.162, 9.006], [7.008, 2.33, 12.958], [0.387, 9.993, 7.542], [9.619, 8.376, 11.501], [8.341, 0.17, 13.714], [1.448, 0.438, 5.297], [8.899, 1.356, 11.343], [8.332, 6.278, 16.599], [7.754, 7.709, 8.231], [0.001, 3.384, 11.415], [8.077, 10.421, 7.997], [7.194, 4.482, 10.315], [2.17, 1.996, 14.706], [0.643, 8.482, 5.36], [5.111, 9.277, 5.921], [0.287, 9.986, 5.919], [4.492, 8.036, 6.804], [2.027, 2.975, 5.259], [0.948, 0.635, 8.543], [1.867, 4.512, 7.22], [9.513, 2.465, 13.668], [8.276, 9.765, 22.458], [3.212, 7.86, 18.289], [4.396, 9.758, 23.945], [7.909, 2.783, 16.319], [9.889, 0.976, 19.811], [3.772, 6.182, 15.561], [0.287, 7.377, 14.786], [9.924, 7.519, 16.662], [7.518, 10.235, 16.164], [1.932, 6.229, 18.482], [0.442, 1.004, 23.556], [1.986, 9.786, 18.514], [7.161, 1.016, 22.175], [8.498, 6.322, 20.282], [2.849, 4.411, 18.384], [5.693, 1.011, 23.569], [7.269, 6.208, 18.576], [3.034, 6.249, 22.464], [3.271, 9.73, 20.218], [1.587, 9.751, 23.983], [5.809, 2.875, 20.11], [4.396, 6.253, 23.946], [3.247, 6.245, 20.282], [1.588, 6.249, 23.983], [0.595, 9.797, 20.072], [6.841, 6.265, 23.997], [1.591, 2.75, 23.982], [0.515, 6.09, 19.856], [4.446, 4.509, 21.981], [0.444, 8.002, 23.56], [4.442, 1.006, 21.984], [0.443, 4.502, 23.559], [1.774, 2.627, 17.834], [2.15, 9.353, 16.393], [4.399, 2.761, 23.938], [8.587, 4.479, 18.393], [7.188, 2.866, 18.583], [9.816, 8.139, 19.902], [0.508, 2.881, 19.528], [4.514, 1.144, 19.84], [8.492, 1.102, 18.316], [9.828, 4.444, 19.938], [9.689, 1.016, 21.972], [3.336, 2.766, 20.381], [9.693, 8.01, 21.976], [4.446, 8.001, 21.986], [9.646, 9.765, 23.93], [5.693, 4.511, 23.571], [8.279, 6.265, 22.464], [0.675, 5.84, 16.886], [7.164, 8.013, 22.179], [6.842, 2.762, 23.991], [6.839, 9.763, 23.988], [5.864, 7.696, 18.116], [4.531, 4.471, 19.818], [6.082, 7.779, 15.395], [1.915, 1.001, 22.168], [9.647, 6.26, 23.937], [8.516, 2.729, 20.32], [8.277, 2.766, 22.46], [3.032, 9.752, 22.466], [8.584, 9.796, 20.309], [4.629, 7.887, 19.854], [8.535, 8.086, 18.3], [9.691, 4.513, 21.975], [1.92, 8.0, 22.174], [7.164, 4.518, 22.18], [1.916, 4.501, 22.169], [5.737, 9.71, 19.875], [9.649, 2.761, 23.932], [5.695, 8.009, 23.573], [3.032, 2.753, 22.461], [6.934, 8.996, 13.884], [2.531, 2.882, 15.974], [9.279, 1.148, 16.151], [2.763, 8.122, 14.12], [0.562, 0.753, 18.013], [1.11, 9.367, 14.36], [0.634, 8.072, 18.26], [5.996, 4.559, 18.162], [1.911, 6.005, 14.279], [9.958, 9.49, 15.956], [3.047, 1.099, 18.369], [4.122, 8.261, 16.039], [9.251, 4.506, 15.755], [3.364, 0.933, 14.415], [4.873, 9.89, 16.899], [5.784, 6.194, 20.103], [5.777, 5.649, 14.682], [5.094, 4.066, 13.534], [6.238, 6.891, 12.981], [0.872, 1.006, 14.947], [5.877, 1.308, 18.255], [6.801, 9.814, 18.043], [1.743, 2.79, 13.344], [10.494, 2.887, 16.683]]}, "structure_after_r2SCAN": {"cell_angstrom": [10.5, 10.5, 29.0], "elements": "Si O O O O Si O Si O O O O O O O O Si O O O O Si Si O Si Si Si Si O O O O O O O O O Si O O O Si Si O O O Si O Si Si Si Si O O Si O O O O O O O Si Si O O Si Si O Si O O Hf O O O Hf O O Hf O Hf Hf Hf O O O Hf Hf Hf O O O O O O O O O O O Hf O Hf Hf O O O Hf Hf O Hf O Hf O O O O O Hf Hf O O O O O Hf O O O O Hf Hf O Hf O O O O O O O Hf Hf Lu O Pa O O Pa O O Lu O O Pa Lu O O O Lu O O O O Pa O O", "tags": "111110011001101000000000011101110111111111001001100110110110101100000001212111111121211212121212122122221121111111212222212221112212211122221222111111111111111111111111", "positions_angstrom": [[2.554, 9.692, 10.742], [5.809, 3.713, 10.881], [5.074, 9.997, 13.293], [2.408, 8.101, 10.685], [3.931, 10.342, 10.185], [8.188, 0.898, 6.652], [1.486, 5.811, 5.003], [3.916, 0.531, 12.955], [10.452, 7.134, 10.84], [5.612, 6.841, 7.0], [10.018, 4.666, 8.262], [8.187, 3.363, 9.682], [7.767, 5.286, 13.874], [2.063, 1.444, 7.623], [8.767, 9.069, 10.229], [3.98, 1.221, 5.674], [5.26, 0.381, 6.245], [0.76, 6.857, 7.318], [5.217, 0.581, 7.846], [10.128, 4.132, 5.756], [8.543, 2.496, 6.979], [6.962, 6.324, 7.798], [1.515, 7.2, 5.912], [6.756, 0.891, 5.84], [4.861, 9.972, 8.954], [1.536, 6.712, 10.845], [9.455, 2.49, 10.251], [8.222, 1.552, 12.715], [9.312, 0.175, 5.678], [-0.003, 4.686, 13.882], [7.863, 5.42, 11.249], [1.961, 5.947, 12.164], [3.102, 7.544, 6.126], [-0.045, 9.324, 12.302], [4.364, 1.83, 12.113], [2.594, 10.274, 12.27], [6.273, 9.457, 9.584], [0.07, 3.418, 12.9], [1.408, 10.402, 9.878], [10.35, 1.755, 9.102], [6.508, 5.429, 9.063], [5.44, 3.035, 12.322], [1.259, 4.335, 5.716], [4.125, 8.691, 8.261], [1.675, 5.763, 9.534], [7.865, 5.227, 6.933], [2.407, 1.551, 5.993], [8.452, 7.685, 12.51], [7.581, 6.255, 12.589], [0.943, 5.465, 8.139], [9.067, 4.085, 7.011], [7.747, 9.163, 8.979], [6.824, 2.309, 12.788], [0.387, 9.993, 7.542], [9.551, 8.323, 11.428], [8.204, 0.224, 13.6], [1.448, 0.438, 5.297], [8.774, 1.356, 11.21], [7.921, 6.305, 16.285], [7.754, 7.709, 8.231], [-0.169, 3.426, 11.29], [8.077, 10.421, 7.997], [7.079, 4.45, 10.212], [1.943, 2.007, 14.579], [0.643, 8.482, 5.36], [5.111, 9.277, 5.921], [0.287, 9.986, 5.919], [4.492, 8.036, 6.804], [2.027, 2.975, 5.259], [0.948, 0.635, 8.543], [1.867, 4.512, 7.22], [9.312, 2.512, 13.535], [7.778, 9.782, 22.153], [2.83, 7.864, 18.039], [3.897, 9.775, 23.639], [7.601, 2.767, 16.07], [9.464, 0.999, 19.536], [3.596, 6.124, 15.474], [0.104, 7.378, 14.61], [9.553, 7.524, 16.38], [7.28, 10.152, 15.94], [1.508, 6.271, 18.27], [-0.056, 1.02, 23.25], [1.576, 9.8, 18.255], [6.663, 1.033, 21.87], [8.025, 6.323, 19.99], [2.427, 4.467, 18.13], [5.195, 1.028, 23.264], [6.858, 6.219, 18.27], [2.535, 6.266, 22.159], [2.801, 9.729, 19.953], [1.088, 9.768, 23.678], [5.351, 2.916, 19.773], [3.898, 6.27, 23.641], [2.78, 6.28, 20.016], [1.09, 6.265, 23.678], [0.131, 9.805, 19.812], [6.343, 6.282, 23.692], [1.093, 2.767, 23.677], [0.055, 6.127, 19.613], [3.948, 4.526, 21.676], [-0.054, 8.019, 23.255], [3.944, 1.023, 21.678], [-0.055, 4.518, 23.254], [1.425, 2.647, 17.661], [1.894, 9.386, 16.198], [3.901, 2.778, 23.633], [8.209, 4.513, 18.069], [6.789, 2.885, 18.227], [9.397, 8.145, 19.619], [0.071, 2.887, 19.302], [4.121, 1.158, 19.544], [8.118, 1.094, 18.01], [9.39, 4.458, 19.651], [9.19, 1.032, 21.666], [2.858, 2.77, 20.052], [9.195, 8.027, 21.671], [3.948, 8.018, 21.681], [9.148, 9.782, 23.624], [5.194, 4.528, 23.266], [7.781, 6.282, 22.159], [0.217, 5.801, 16.701], [6.666, 8.03, 21.873], [6.344, 2.779, 23.686], [6.34, 9.779, 23.683], [5.492, 7.757, 17.889], [4.097, 4.492, 19.518], [5.805, 7.788, 15.228], [1.417, 1.018, 21.862], [9.149, 6.276, 23.632], [8.047, 2.758, 20.001], [7.779, 2.782, 22.155], [2.534, 9.769, 22.16], [8.101, 9.805, 19.984], [4.212, 7.921, 19.593], [8.164, 8.07, 18.011], [9.192, 4.53, 21.67], [1.421, 8.017, 21.869], [6.665, 4.535, 21.875], [1.417, 4.518, 21.864], [5.269, 9.754, 19.608], [9.151, 2.778, 23.626], [5.196, 8.025, 23.268], [2.533, 2.77, 22.156], [6.786, 9.027, 13.816], [2.228, 2.954, 15.823], [9.009, 1.14, 15.905], [2.594, 8.103, 14.056], [0.171, 0.762, 17.769], [0.934, 9.362, 14.221], [0.256, 8.082, 17.99], [5.616, 4.583, 17.823], [1.751, 5.973, 14.196], [9.708, 9.476, 15.698], [2.68, 1.076, 18.076], [3.876, 8.212, 15.907], [8.988, 4.501, 15.584], [3.187, 0.995, 14.342], [4.654, 9.89, 16.655], [5.324, 6.19, 19.793], [5.646, 5.649, 14.576], [4.949, 4.084, 13.41], [6.124, 6.907, 12.844], [0.65, 1.01, 14.823], [5.531, 1.3, 18.008], [6.491, 9.831, 17.831], [1.539, 2.765, 13.192], [10.184, 2.885, 16.493]]}, "run_times": ["melt and quench of 2 cells with the learned potential PET-MAD, 64 runs (168 atoms): 2,762 to 5,632 s each on 4 vCPUs (AMD EPYC, Intel Xeon).", "r²SCAN relaxation, 128 runs (168 atoms): 359 to 2,607 s each on 16 vCPUs (AMD EPYC, Intel Xeon).", "HSE06 single point, 4 runs (168 atoms): 468 to 1,078 s each on 16 vCPUs (AMD EPYC, Intel Xeon)."]}